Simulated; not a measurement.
{"material": "AlN with Mg on 4.17% of the cation sites and Ge on 4.17% of the cation sites, stress-free", "wanted": "its permittivity, stiffness and piezoelectric constants", "series": ["AlN with 2 Mg on cation sites and 2 X on cation sites, in a cell of 48 formula units, stress-free: the element X changes", "AlN with 2 X on cation sites and 2 Ge on cation sites, in a cell of 48 formula units, stress-free: the element X changes", "AlN with n Mg on cation sites and n Ge on cation sites, in a cell of 48 formula units, stress-free: the number n changes"], "method": "Plane-wave PAW DFT in our DFT code, at 0 K, in a neutral periodic cell of 48 formula units, Al44Mg2Ge2N48, with a smooth cutoff centred at 570 eV (510 in HSE06). Structures were searched with the learned potential PET-MAD, and relaxed on the forces of r²SCAN+rVV10. The cations are in one fixed quasi-random arrangement. The cell's a and c are relaxed, and it keeps its hexagonal shape. Values in r²SCAN, PBEsol, LDA and HSE06 are each relaxed again in that functional, on its own lattice. Gaps are between the last filled and the first empty level on four k-points that include Γ, after a search for lower electronic states. Optical permittivities and Born charges are by perturbation theory, on k-points that our DFT code refines. The ions' harmonic response, the stiffness and the Berry phases are by finite differences on the k-point (¼, ¼, ¼), and in HSE06 on those four points.", "definitions": "Permittivities are relative and at fixed strain, stiffnesses are at fixed field, and piezoelectric constants are the proper ones. All are those of one domain, with no part from moving walls, hopping defects or a change of phase. Axis 3 is c, from a cation to the anion that it bonds along c, and the tensors are averaged about it. d33f = e33/C33 and e31f = e31 − e33·C13/C33 are a clamped film's, kt² = e33²/(e33² + ε₀·ε33·C33), and the sound speed is the longitudinal one at open circuit. The effective polar frequency is that at which one vibration with all the Born charges' strength would give the ions' part of the permittivity. The shifts are means along axis 3, for a field or a strain along it, and linearity is tested only there. Coordinations are Hoppe's effective ones.", "known_errors": ["Mean errors of r²SCAN+rVV10 against measurements at room temperature, with marks that were set beforehand: undoped wurtzites' stiffness, 5% on 15 values (mark 10%); undoped wurtzites' piezoelectric constants, 17% on 6 values (mark 20%); undoped wurtzites' static permittivity, 8% on 5 values (mark 15%); AlScN's stiffness, 5% on 14 values (mark 10%) and 8% on 6 changes with doping (mark 50%); AlScN's piezoelectric constants e, 10% on 11 values (mark 20%) and 22% on 2 changes with doping (mark 50%); AlScN's piezoelectric constants d, 13% on 7 values (mark 30%); d33 in wurtzite alloys other than AlScN, 57% on 4 values (mark 30%), which misses; their gain in d33, 37% on 6 changes with doping (mark 50%); AlN alloys' coupling, 36% on 7 values (mark 30%) and 65% on 2 changes with doping (mark 50%), which misses; AlN alloys' sound speed, 6% on 5 values (mark 7%) and 20% on 3 changes with doping (mark 50%); AlN alloys' static permittivity, 19% on 8 values (mark 20%); wurtzites' optical permittivity, 12% on 11 values (mark 10%) and 37% on 5 changes with doping (mark 50%), which misses.", "For AlN and its alloys alone, the sizes were off by these amounts: static permittivity −35 to +15% (9 values); constants e −13 to +24% (14 values); constants d −22 to +28% (9 values); coupling −4 to +94% (7 values); stiffness −16 to +14% (19 values); optical permittivity −6 to −3% (3 values).", "Most alloys' measured values are films' or resonators', and laboratories differ by up to about half, so that error may not all be the method's. Strained films, GaN's piezoelectric constants and hosts other than AlN, GaN and ZnO weren't checked against measurements.", "Against denser k-meshes, in three alloys, the semilocal permittivities, stiffnesses and e33 moved by 0.2% at most, and the shears' e by under 2%.", "In 8 polar cells VASP, along our DFT code's patterns of shifts, differed on average by 12.6% in the ions' part of ε33, 1.2% in e33 and 0.3% in C33.", "In 12 nitride alloys, the standard deviation between two or three quasi-random arrangements was 0 to 8% in e33, 1 to 12% in d33f and 0 to 5% in ε33."], "phases": {"wurtzite": {"static_permittivity_33": {"r²SCAN+rVV10": 9.22, "r²SCAN": 9.24, "PBEsol": 9.88, "LDA": 9.61, "HSE06": 9.2}, "static_permittivity_11": {"r²SCAN+rVV10": 7.84, "r²SCAN": 7.86, "PBEsol": 8.35, "LDA": 8.15, "HSE06": 7.8}, "optical_permittivity_33": {"r²SCAN+rVV10": 4.43, "r²SCAN": 4.42, "PBEsol": 4.83, "LDA": 4.72, "HSE06": 4.35}, "optical_permittivity_11": {"r²SCAN+rVV10": 4.24, "r²SCAN": 4.23, "PBEsol": 4.6, "LDA": 4.51, "HSE06": 4.17}, "e33_C_per_m2": {"r²SCAN+rVV10": 1.48, "r²SCAN": 1.44, "PBEsol": 1.55, "LDA": 1.61, "HSE06": 1.5}, "e31_C_per_m2": {"r²SCAN+rVV10": -0.59, "r²SCAN": -0.57, "PBEsol": -0.63, "LDA": -0.65, "HSE06": -0.59}, "e15_C_per_m2": {"r²SCAN+rVV10": -0.32, "r²SCAN": -0.31, "PBEsol": -0.35, "LDA": -0.37, "HSE06": -0.33}, "d33_pm_per_V": {"r²SCAN+rVV10": 5.1, "r²SCAN": 5.0, "PBEsol": 6.0, "LDA": 6.0, "HSE06": 5.3}, "d31_pm_per_V": {"r²SCAN+rVV10": -2.1, "r²SCAN": -2.0, "PBEsol": -2.5, "LDA": -2.5, "HSE06": -2.2}, "d15_pm_per_V": {"r²SCAN+rVV10": -2.7, "r²SCAN": -2.6, "PBEsol": -3.2, "LDA": -3.3, "HSE06": -2.7}, "d33f_pm_per_V": {"r²SCAN+rVV10": 3.95, "r²SCAN": 3.83, "PBEsol": 4.5, "LDA": 4.45, "HSE06": 4.03}, "e31f_C_per_m2": {"r²SCAN+rVV10": -1.01, "r²SCAN": -0.96, "PBEsol": -1.1, "LDA": -1.14, "HSE06": -1.03}, "thickness_coupling_kt2_percent": {"r²SCAN+rVV10": 6.7, "r²SCAN": 6.3, "PBEsol": 7.4, "LDA": 7.8, "HSE06": 6.9}, "C33_GPa": {"r²SCAN+rVV10": 375, "r²SCAN": 375, "PBEsol": 346, "LDA": 362, "HSE06": 372}, "C11_GPa": {"r²SCAN+rVV10": 397, "r²SCAN": 395, "PBEsol": 367, "LDA": 385, "HSE06": 396}, "C12_GPa": {"r²SCAN+rVV10": 138, "r²SCAN": 135, "PBEsol": 133, "LDA": 141, "HSE06": 138}, "C13_GPa": {"r²SCAN+rVV10": 105, "r²SCAN": 103, "PBEsol": 105, "LDA": 110, "HSE06": 108}, "C44_GPa": {"r²SCAN+rVV10": 119, "r²SCAN": 119, "PBEsol": 108, "LDA": 112, "HSE06": 119}, "sound_speed_along_c_km_per_s": {"r²SCAN+rVV10": 10.89, "r²SCAN": 10.88, "PBEsol": 10.53, "LDA": 10.68, "HSE06": 10.86}, "gap_eV": {"r²SCAN+rVV10": 4.33, "r²SCAN": 4.34, "PBEsol": 3.62, "LDA": 3.88, "HSE06": 5.14}, "lattice_constants_A": {"r²SCAN+rVV10": [3.114, 4.99], "r²SCAN": [3.117, 4.997], "PBEsol": [3.123, 5.001], "LDA": [3.098, 4.962], "HSE06": [3.115, 4.986]}, "what_explains_them_in_r²SCAN+rVV10": {"c_over_a": 1.603, "mean_u": 0.3816, "least_and_most_buckling_of_a_column_A": [0.5, 0.62], "volume_per_cation_site_A3": 20.95, "density_g_per_cm3": 3.39, "by_element": {"Al": {"coordination": 4.0, "bond_A": 1.889, "bader_charge_e": 2.5, "born_charge_11_33_e": [2.54, 2.69], "shift_against_N_pm_per_MV_per_cm": 0.21, "shift_against_N_pm_per_percent_of_strain": 0.92}, "Mg": {"coordination": 4.0, "bond_A": 2.03, "bader_charge_e": 1.69, "born_charge_11_33_e": [1.81, 1.94], "shift_against_N_pm_per_MV_per_cm": 0.21, "shift_against_N_pm_per_percent_of_strain": 1.28}, "Ge": {"coordination": 4.0, "bond_A": 1.874, "bader_charge_e": 2.07, "born_charge_11_33_e": [2.98, 3.16], "shift_against_N_pm_per_MV_per_cm": 0.2, "shift_against_N_pm_per_percent_of_strain": 0.91}, "N": {"coordination": 4.0, "bond_A": 1.892, "bader_charge_e": -2.45, "born_charge_11_33_e": [-2.52, -2.67]}}, "effective_polar_frequency_11_33_per_cm": [669, 615], "ions'_part_of_the_permittivity_33": {"linear": 4.78, "between fields of ±1 MV/cm": 4.78}, "with_the_ions_clamped": {"e33_C_per_m2": -0.43, "C33_GPa": 468}, "ions'_part_of_e33_C_per_m2": {"linear": 1.92, "between strains of ±0.5%": 1.92}}}}, "changes": {"from": "AlN, stress-free", "the wurtzite phase's static permittivity along c": {"r²SCAN+rVV10": 0.07, "r²SCAN": 0.07, "PBEsol": 0.09, "LDA": 0.08, "HSE06": 0.05, "methods_agree_on_the_sign": "too close to tell"}, "the wurtzite phase's e33, in C/m²": {"r²SCAN+rVV10": -0.03, "r²SCAN": -0.02, "PBEsol": -0.04, "LDA": -0.03, "HSE06": -0.03, "methods_agree_on_the_sign": "yes"}, "the wurtzite phase's d33 with its plane clamped, in pm/V": {"r²SCAN+rVV10": 0.03, "r²SCAN": 0.02, "PBEsol": 0.02, "LDA": 0.02, "HSE06": 0.01, "methods_agree_on_the_sign": "too close to tell"}, "the wurtzite phase's thickness coupling kt², in %": {"r²SCAN+rVV10": -0.1, "r²SCAN": -0.1, "PBEsol": -0.2, "LDA": -0.1, "HSE06": -0.2, "methods_agree_on_the_sign": "too close to tell"}, "the wurtzite phase's C33, in GPa": {"r²SCAN+rVV10": -9, "r²SCAN": -9, "PBEsol": -8, "LDA": -9, "HSE06": -9, "methods_agree_on_the_sign": "yes"}}, "r²SCAN+rVV10_structure_of_the_wurtzite_phase": {"cell_A": [[9.342, 0.0, 0.0], [0.0, 10.787, 0.0], [0.0, 0.0, 9.981]], "fractional_positions": {"Al": "0.9998 0.0006 0.9997; 0.1669 0.2499 0.9990; 0.0000 0.1667 0.2495; 0.1658 0.4158 0.2475; 0.0008 0.9995 0.4996; 0.1679 0.2488 0.5004; 0.0002 0.1669 0.7495; 0.1647 0.4159 0.7505; 0.9999 0.4998 0.9992; 0.1660 0.7501 0.9993; 0.0020 0.6653 0.2513; 0.1654 0.9168 0.2504; 0.9971 0.5003 0.5026; 0.1625 0.7518 0.5012; 0.9999 0.6663 0.7500; 0.1663 0.9176 0.7518; 0.3331 0.0000 0.9980; 0.5005 0.2503 0.0007; 0.3330 0.1675 0.2498; 0.4978 0.4153 0.2465; 0.4985 0.2468 0.5011; 0.3346 0.1641 0.7509; 0.3341 0.4995 0.0013; 0.5006 0.7495 0.9961; 0.3309 0.6661 0.2484; 0.5012 0.9189 0.2509; 0.5014 0.7524 0.5021; 0.3316 0.6693 0.7499; 0.4993 0.9176 0.7512; 0.6671 0.0003 0.9994; 0.8330 0.2494 0.9987; 0.6669 0.1664 0.2501; 0.8360 0.4149 0.2503; 0.6665 0.9991 0.5003; 0.8332 0.2484 0.5008; 0.6653 0.1650 0.7488; 0.8333 0.4169 0.7499; 0.6666 0.4997 0.9979; 0.8336 0.7507 0.9967; 0.8332 0.9200 0.2516; 0.6705 0.4990 0.5031; 0.8359 0.7527 0.5016; 0.6689 0.6669 0.7497; 0.8343 0.9178 0.7498", "Mg": "0.3330 0.0006 0.4995; 0.5017 0.4150 0.7505", "Ge": "0.3317 0.5006 0.5015; 0.6671 0.6672 0.2513", "N": "0.9988 0.0003 0.1896; 0.1652 0.2506 0.1890; 0.0003 0.1675 0.4402; 0.1660 0.4193 0.4399; 0.0000 0.0008 0.6908; 0.1669 0.2504 0.6909; 0.0000 0.1669 0.9402; 0.1671 0.4176 0.9408; 0.9997 0.5002 0.1904; 0.1663 0.7490 0.1897; 0.9982 0.6646 0.4409; 0.1555 0.9103 0.4360; 0.0001 0.4996 0.6916; 0.1649 0.7509 0.6912; 0.9994 0.6664 0.9410; 0.1648 0.9157 0.9432; 0.3335 0.9991 0.1906; 0.5017 0.2496 0.1916; 0.3322 0.1788 0.4348; 0.4994 0.4201 0.4411; 0.3322 0.9978 0.7045; 0.4998 0.2387 0.6867; 0.3335 0.1677 0.9431; 0.5003 0.4174 0.9550; 0.3317 0.5007 0.1930; 0.5017 0.7477 0.1897; 0.3334 0.6660 0.4401; 0.5112 0.9102 0.4360; 0.3223 0.5059 0.6856; 0.5007 0.7491 0.6912; 0.3331 0.6664 0.9407; 0.5015 0.9154 0.9430; 0.6676 0.0002 0.1894; 0.8330 0.2504 0.1898; 0.6673 0.1666 0.4397; 0.8339 0.4151 0.4394; 0.6679 0.9979 0.6911; 0.8332 0.2499 0.6909; 0.6668 0.1663 0.9404; 0.8334 0.4166 0.9415; 0.6683 0.5026 0.1929; 0.8319 0.7496 0.1910; 0.6683 0.6659 0.4390; 0.8335 0.9172 0.4406; 0.6782 0.5064 0.6871; 0.8346 0.7516 0.6908; 0.6677 0.6667 0.9412; 0.8338 0.9165 0.9409"}}, "run_times": ["one phase's search with PET-MAD, and its r²SCAN+rVV10 relaxations in our DFT code, 2 runs (96 atoms): 189 to 193 s each on 8 vCPUs (AMD EPYC, Intel Xeon).", "r²SCAN+rVV10 relaxations and responses to fields and strains, for 1 phase, in our DFT code (96 atoms): 765 s on 16 vCPUs (Intel Xeon).", "the phases relaxed again in r²SCAN, in our DFT code, with steps from PET-MAD (96 atoms): 64 s on 8 vCPUs (Intel Xeon).", "r²SCAN relaxations and responses to fields and strains, for 1 phase, in our DFT code (96 atoms): 494 s on 16 vCPUs (Intel Xeon).", "the phases relaxed again in PBEsol, in our DFT code, with steps from PET-MAD (96 atoms): 76 s on 8 vCPUs (Intel Xeon).", "PBEsol relaxations and responses to fields and strains, for 1 phase, in our DFT code (96 atoms): 442 s on 16 vCPUs (Intel Xeon Platinum 8488C).", "the phases relaxed again in LDA, in our DFT code, with steps from PET-MAD (96 atoms): 56 s on 8 vCPUs (Intel Xeon).", "LDA relaxations and responses to fields and strains, for 1 phase, in our DFT code (96 atoms): 428 s on 16 vCPUs (Intel Xeon 6975P-C).", "HSE06 relaxations and responses to fields and strains, for 1 phase, in our DFT code (96 atoms): 8,494 s on 16 vCPUs (Intel Xeon)."]}